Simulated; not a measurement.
{"material": "amorphous SiO₂/largely crystalline HfO₂ with an oxide layer of 75% Dy and 25% B", "family": "dipole layers between amorphous silica and largely crystalline hafnia", "design": {"dopant": "Dy", "codopant": "B", "share": 25}, "added_cations_1e14_per_cm2": {"B": 1.81, "Dy": 5.44}, "method": "Learned potentials made this structure. NEP89 quenched the two films, and PET-MAD relaxed them, and then, with every mass set to 25 u, melted the middle of the stack at 5000 K, held it at 3200 K for 4.5 ps, cooled it to 1400 K in 9 ps and then to 100 K, and relaxed it. r²SCAN in our DFT code at 500 eV (PAW, Γ point, dipole correction) then relaxed it for up to 12 steps, towards 0.12 eV/Å. Atoms tagged 0 stayed where the potentials put them, and those tagged 2 moved as one body. The undoped stacks' and crystalline oxides' values were calculated beforehand in our DFT code, with the same PAW files. A threshold shift is the vacuum step of a blank, which is the same stack with a layer of HfO₂, less this stack's. The learned potential is poor for open 4f shells, so it melted Y in place of Dy, and only the DFT relaxation tells the two apart. There Dy is trivalent, with its 4f electrons held in the core, so their levels are left out of the gap.", "check_against_measurements": "This method missed its check: for six elements, differences between mean shifts were 0.32 V off, where 0.25 was allowed and predicting no change gives 0.44. That supports a large change's direction, and not its size. The other quantities are unchecked. No measured shift was compared for B. Measured with Dy alone, in other stacks: about −0.25 V from a 1 nm cap, of which an unknown share reached the interface (Van Elshocht et al., Journal of Vacuum Science and Technology B 27, 209, 2009).", "limits": "There is no silicon channel, gate metal or fixed charge, and the layer was put at the interface by hand. The potentials have no explicit long-range electrostatics. PET-MAD's energies favour large dipoles more than r²SCAN's do, so it probably exaggerates differences between layers. The slab's free faces can set its gap. The melt's height is fixed by an assumed volume for each oxide, which the added thickness mostly repeats.", "note": "This is one small glass. Its step scatters from glass to glass by 0.6 to 1.2 V, depending on the layer, so only the mean of many is a prediction. A state's shares are as our DFT code divides it among the atoms, and another division would give other shares.", "caution": "Some of these results are doubtful; see the notes after them.", "zero_of_the_shifts": "The blank only adds HfO₂ to HfO₂, which should shift nothing, yet its vacuum step lies 0.26 ± 0.05 V from that of the stack with no layer, for an unknown cause. So the zero of these shifts is unsure by about that much, and those from the blank were mostly more negative than the measured ones. This layer's mean shift is negative from the blank and positive from the stack with no layer, so the calculation doesn't show which way it moves a threshold.", "threshold_shift_of_all_cells_V": {"mean": -0.259, "standard_error": 0.069, "cells": 128, "mean_from_the_stack_with_no_layer": 0.006}, "r2SCAN": {"vacuum_step_hafnia_less_silica_eV": -1.075, "slab_gap_eV": 4.021, "highest_filled_state_shares": {"O": 0.95, "Si": 0.03, "Hf": 0.01, "Dy": 0.02, "B": 0.0}, "lowest_empty_state_shares": {"O": 0.4, "Si": 0.0, "Hf": 0.59, "Dy": 0.0, "B": 0.0}, "threshold_shift_V": -0.34, "largest_force_left_eV_per_angstrom": 0.09, "dopants": {"B": {"effective_coordination_number": 2.97, "oxygen_bond_angstrom": 1.369, "share_of_its_oxygens_on_Si": 0.17, "share_of_its_oxygens_on_Hf": 0.83}, "Dy": {"effective_coordination_number": 4.84, "oxygen_bond_angstrom": 2.228, "share_of_its_oxygens_on_Si": 0.46, "share_of_its_oxygens_on_Hf": 0.61}}, "Si_O_Si_bridges": 39, "oxygens_on_one_Si": 18, "O_O_bonds": 0}, "structure_from_the_learned_potentials": {"cell_angstrom": [10.5, 10.5, 29.0], "elements": "O O O O O Si Si O Si Si Si O Si Si O O O Si O Si Si O O Si Si Si O O O O O Si O O O O O O O O Si O O O Si O O O O O O O O Si O O O Si Si O Si Si Si O Si O Si O O O O O Hf O O O Hf O Hf O O O O O O O Hf O O O Hf Hf O O O O Hf O O O O O O Hf Hf O Hf O Hf O O Hf O O Hf Hf O O Hf O Hf O Hf O Hf O Hf O O Hf O Hf O O Hf O O O O O O O Hf Hf O O O O Dy O Dy O B O Dy O O O Dy Dy O O Dy B", "tags": "10101100000011110010110100110001001100111010000101011100101101001011011021122222121211221221222121211111111222211122211221121112221212122121121111111111111111111111", "positions_angstrom": [[7.106, 2.195, 14.994], [6.463, 9.793, 5.236], [7.087, 0.753, 12.865], [7.145, 3.904, 5.616], [4.512, 5.202, 11.72], [9.451, 0.752, 9.007], [5.062, 9.721, 6.074], [4.737, 3.018, 6.16], [2.286, 0.317, 6.153], [1.471, 7.931, 7.422], [6.609, 5.971, 8.509], [3.157, 4.156, 7.89], [0.527, 6.569, 14.492], [8.34, 3.327, 14.7], [1.361, 8.227, 9.013], [8.658, 3.33, 13.124], [5.326, 6.929, 8.134], [5.747, 4.28, 6.351], [1.692, 5.743, 15.376], [3.699, 2.698, 7.349], [1.32, 9.534, 9.981], [4.382, 1.181, 11.075], [3.79, 0.089, 5.517], [2.903, 5.443, 11.72], [8.681, 3.822, 6.184], [6.807, 9.943, 8.503], [10.304, 10.176, 9.824], [10.414, 5.812, 13.25], [4.597, 8.189, 5.964], [6.177, 4.528, 7.902], [0.676, 4.201, 8.528], [3.484, 1.464, 9.811], [8.748, 3.639, 7.804], [8.982, 10.395, 5.296], [9.387, 2.943, 15.827], [6.746, 6.282, 10.084], [1.889, 9.407, 6.865], [8.011, 6.479, 7.788], [9.676, 2.183, 9.765], [7.786, 0.653, 9.146], [2.163, 4.135, 9.182], [4.516, 2.015, 8.568], [3.234, 9.511, 13.23], [9.978, 0.842, 7.513], [9.97, 1.032, 5.897], [5.452, 10.163, 7.613], [8.366, 7.775, 5.474], [2.421, 2.729, 9.958], [2.732, 6.909, 7.17], [1.381, 8.96, 11.484], [0.962, 0.732, 5.289], [1.14, 8.012, 14.014], [2.471, 0.143, 9.599], [2.161, 8.422, 12.806], [9.45, 2.54, 5.537], [2.49, 1.681, 7.027], [4.276, 2.533, 14.344], [7.912, 9.303, 5.814], [8.271, 9.8, 16.831], [6.527, 8.997, 9.748], [9.066, 6.73, 6.528], [7.183, 0.608, 14.474], [4.341, 6.862, 6.825], [4.889, 5.607, 5.92], [6.786, 7.814, 10.844], [9.337, 5.275, 5.846], [9.712, 3.736, 9.103], [9.842, 6.683, 15.654], [0.046, 7.358, 6.858], [2.349, 5.383, 10.2], [9.077, 4.49, 10.346], [7.828, 9.237, 7.448], [9.58, 9.452, 22.224], [3.975, 6.225, 20.095], [0.256, 1.534, 17.925], [0.193, 0.702, 21.945], [6.911, 7.701, 23.315], [5.76, 2.452, 23.755], [4.32, 2.45, 22.235], [2.952, 9.443, 23.697], [9.605, 9.278, 20.162], [0.508, 5.952, 23.76], [1.623, 2.548, 15.389], [5.76, 5.955, 23.755], [3.407, 4.097, 16.762], [8.756, 2.811, 19.779], [6.912, 4.202, 23.32], [2.951, 5.946, 23.708], [4.51, 7.783, 17.764], [0.193, 4.2, 21.948], [9.577, 2.452, 22.227], [3.693, 6.228, 16.512], [2.915, 0.7, 21.75], [5.44, 4.2, 21.939], [2.952, 2.442, 23.714], [7.149, 3.536, 17.845], [9.579, 5.952, 22.223], [2.085, 6.442, 17.91], [0.508, 2.449, 23.764], [7.986, 0.646, 17.774], [7.041, 8.812, 19.288], [9.554, 9.045, 17.479], [6.934, 6.124, 19.858], [2.805, 3.847, 14.48], [0.132, 5.999, 17.473], [7.043, 8.702, 16.693], [8.975, 2.492, 17.775], [5.442, 7.698, 21.929], [4.323, 5.948, 22.234], [2.918, 7.688, 21.749], [8.199, 2.456, 23.692], [8.564, 7.633, 19.506], [5.738, 2.537, 20.108], [0.216, 4.099, 17.8], [1.66, 7.697, 23.334], [1.658, 4.197, 23.34], [8.168, 4.202, 21.736], [5.764, 10.421, 14.877], [7.496, 6.53, 16.081], [8.168, 0.706, 21.735], [6.909, 0.702, 23.318], [7.563, 4.679, 15.198], [2.027, 7.059, 19.894], [8.199, 9.452, 23.685], [5.2, 6.812, 13.469], [0.008, 6.515, 19.59], [4.942, 9.206, 16.33], [2.916, 4.19, 21.756], [0.509, 9.45, 23.762], [4.325, 9.448, 22.226], [8.638, 6.44, 17.832], [1.66, 0.698, 23.336], [4.342, 5.241, 14.661], [0.196, 7.702, 21.94], [7.045, 3.953, 19.839], [5.76, 9.452, 23.748], [8.2, 5.956, 23.687], [2.045, 8.827, 19.359], [8.17, 7.7, 21.733], [8.224, 7.752, 11.517], [5.1, 0.414, 17.755], [5.438, 0.702, 21.933], [1.747, 2.79, 17.264], [5.386, 7.604, 19.562], [2.971, 1.503, 18.207], [6.534, 5.332, 12.723], [4.181, 7.73, 15.17], [6.821, 7.31, 14.424], [8.674, 5.727, 12.081], [5.555, 7.94, 11.875], [4.515, 0.7, 13.108], [6.19, 3.502, 11.234], [3.72, 0.557, 17.587], [4.73, 9.394, 20.194], [6.288, 0.45, 19.657], [5.75, 5.791, 16.795], [2.244, 4.322, 12.647], [2.898, 6.949, 12.411], [7.838, 2.267, 11.418], [0.514, 10.103, 18.776], [8.402, 10.399, 15.281], [3.199, 10.176, 16.672], [5.626, 3.655, 16.075], [5.77, 4.609, 11.838]]}, "structure_after_r2SCAN": {"cell_angstrom": [10.5, 10.5, 29.0], "elements": "O O O O O Si Si O Si Si Si O Si Si O O O Si O Si Si O O Si Si Si O O O O O Si O O O O O O O O Si O O O Si O O O O O O O O Si O O O Si Si O Si Si Si O Si O Si O O O O O Hf O O O Hf O Hf O O O O O O O Hf O O O Hf Hf O O O O Hf O O O O O O Hf Hf O Hf O Hf O O Hf O O Hf Hf O O Hf O Hf O Hf O Hf O Hf O O Hf O Hf O O Hf O O O O O O O Hf Hf O O O O Dy O Dy O B O Dy O O O Dy Dy O O Dy B", "tags": "10101100000011110010110100110001001100111010000101011100101101001011011021122222121211221221222121211111111222211122211221121112221212122121121111111111111111111111", "positions_angstrom": [[7.274, 2.242, 14.915], [6.463, 9.793, 5.236], [7.228, 0.832, 12.757], [7.145, 3.904, 5.616], [4.607, 5.297, 11.712], [9.459, 0.74, 9.008], [5.062, 9.721, 6.074], [4.737, 3.018, 6.16], [2.286, 0.317, 6.153], [1.471, 7.931, 7.422], [6.609, 5.971, 8.509], [3.157, 4.156, 7.89], [0.671, 6.618, 14.414], [8.522, 3.358, 14.647], [1.365, 8.228, 9.014], [8.812, 3.4, 13.064], [5.326, 6.929, 8.134], [5.747, 4.28, 6.351], [1.807, 5.808, 15.351], [3.699, 2.698, 7.349], [1.344, 9.545, 9.969], [4.382, 1.182, 11.066], [3.79, 0.089, 5.517], [2.991, 5.488, 11.725], [8.681, 3.822, 6.184], [6.807, 9.943, 8.503], [10.322, 10.174, 9.823], [10.609, 5.9, 13.124], [4.597, 8.189, 5.964], [6.177, 4.528, 7.902], [0.676, 4.201, 8.528], [3.486, 1.465, 9.806], [8.748, 3.639, 7.804], [8.982, 10.395, 5.296], [9.593, 2.936, 15.734], [6.757, 6.286, 10.077], [1.889, 9.407, 6.865], [8.011, 6.479, 7.788], [9.708, 2.183, 9.738], [7.798, 0.65, 9.129], [2.171, 4.137, 9.189], [4.516, 2.015, 8.568], [3.349, 9.566, 13.21], [9.978, 0.842, 7.513], [9.97, 1.032, 5.897], [5.452, 10.163, 7.613], [8.366, 7.775, 5.474], [2.42, 2.727, 9.955], [2.732, 6.909, 7.17], [1.458, 9.02, 11.482], [0.962, 0.732, 5.289], [1.263, 8.089, 14.014], [2.482, 0.15, 9.552], [2.267, 8.485, 12.788], [9.45, 2.54, 5.537], [2.49, 1.681, 7.027], [4.443, 2.592, 14.356], [7.912, 9.303, 5.814], [8.557, 9.864, 16.66], [6.541, 8.984, 9.729], [9.066, 6.73, 6.528], [7.358, 0.669, 14.357], [4.341, 6.862, 6.825], [4.889, 5.607, 5.92], [6.854, 7.817, 10.819], [9.337, 5.275, 5.846], [9.72, 3.733, 9.093], [9.96, 6.694, 15.542], [0.046, 7.358, 6.858], [2.394, 5.373, 10.216], [9.07, 4.471, 10.34], [7.828, 9.237, 7.448], [9.877, 9.509, 22.131], [4.238, 6.287, 19.998], [0.562, 1.664, 18.034], [0.49, 0.759, 21.851], [7.208, 7.759, 23.222], [6.057, 2.509, 23.661], [4.618, 2.507, 22.141], [3.249, 9.5, 23.603], [9.879, 9.316, 20.038], [0.805, 6.009, 23.667], [1.845, 2.616, 15.527], [6.058, 6.012, 23.661], [3.639, 4.21, 16.762], [8.966, 2.826, 19.717], [7.209, 4.26, 23.227], [3.248, 6.004, 23.615], [4.769, 7.864, 17.707], [0.49, 4.257, 21.854], [9.874, 2.509, 22.134], [3.946, 6.318, 16.501], [3.212, 0.757, 21.656], [5.738, 4.257, 21.845], [3.249, 2.5, 23.62], [7.404, 3.586, 17.779], [9.876, 6.009, 22.13], [2.321, 6.525, 17.848], [0.805, 2.506, 23.671], [8.319, 0.68, 17.654], [7.32, 8.843, 19.17], [9.894, 9.122, 17.193], [7.19, 6.172, 19.806], [2.975, 3.899, 14.527], [0.369, 6.081, 17.367], [7.318, 8.772, 16.581], [9.26, 2.558, 17.71], [5.739, 7.755, 21.836], [4.62, 6.005, 22.14], [3.215, 7.745, 21.655], [8.496, 2.513, 23.599], [8.809, 7.647, 19.467], [5.973, 2.582, 20.032], [0.402, 4.196, 17.721], [1.957, 7.754, 23.24], [1.956, 4.254, 23.247], [8.465, 4.259, 21.642], [5.957, 10.455, 14.77], [7.739, 6.592, 16.011], [8.465, 0.763, 21.642], [7.206, 0.76, 23.224], [7.775, 4.719, 15.154], [2.27, 7.143, 19.826], [8.496, 9.51, 23.592], [5.345, 6.849, 13.46], [0.258, 6.562, 19.517], [5.205, 9.27, 16.274], [3.213, 4.247, 21.663], [0.806, 9.507, 23.668], [4.622, 9.505, 22.133], [8.883, 6.527, 17.764], [1.958, 0.755, 23.242], [4.511, 5.293, 14.66], [0.493, 7.76, 21.846], [7.286, 3.994, 19.765], [6.058, 9.509, 23.654], [8.497, 6.013, 23.594], [2.296, 8.9, 19.283], [8.467, 7.757, 21.639], [8.315, 7.759, 11.434], [5.428, 0.452, 17.681], [5.736, 0.759, 21.839], [2.048, 2.916, 17.373], [5.655, 7.667, 19.493], [3.358, 1.622, 18.158], [6.646, 5.345, 12.686], [4.378, 7.8, 15.133], [7.014, 7.32, 14.352], [8.786, 5.769, 12.079], [5.659, 7.983, 11.881], [4.617, 0.764, 13.101], [6.197, 3.521, 11.209], [4.05, 0.648, 17.528], [5.037, 9.47, 20.104], [6.616, 0.502, 19.582], [5.988, 5.852, 16.752], [2.403, 4.355, 12.688], [2.968, 7.005, 12.379], [7.926, 2.376, 11.368], [0.74, 10.116, 18.583], [8.608, 10.463, 15.108], [3.487, 10.284, 16.618], [5.842, 3.722, 16.037], [5.844, 4.649, 11.813]]}, "notes_on_the_results": {"known_limit": "Where our DFT code holds a lanthanide's 4f shell in the core, it uses pslibrary's PAW files with an added f projector. That projector was set by agreement with VASP, so a repeat in VASP isn't wholly independent. "}, "run_times": ["melt and quench of 2 cells with the learned potential PET-MAD, 64 runs (164 atoms): 3,274 to 5,510 s each on 4 vCPUs (AMD EPYC).", "r²SCAN relaxation in our DFT code, 128 runs (164 atoms): 138 to 979 s each on 16 vCPUs (AMD EPYC, Intel Xeon).", "HSE06 single point in our DFT code, 4 runs (164 atoms): 504 to 807 s each on 16 vCPUs (AMD EPYC)."]}